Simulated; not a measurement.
{"material": "amorphous HfO₂", "defect": "La in place of Hf", "method": "These results are calculated by density functional theory, in the hybrid HSE06 unless a key names another functional. The film is modelled by 6 periodic cells, with no surface, which were chosen from 12 for a low energy and a wide gap. First the learned potential PET-MAD-S 1.6 quenched them from the melt at about 70 K/ps, with springs to keep hot anions from pairing. r²SCAN then aged each by keeping whichever of over 100 local disturbances lowered it, and r²SCAN+rVV10 relaxed it to zero stress. Plain r²SCAN then relaxed its atoms once more. Each site is a random Hf atom of a cell. The film only relaxes about the defect, and isn't melted or annealed with it, so an impurity that was there during growth may be bonded otherwise. Our plane-wave PAW DFT code relaxed each charge at fixed volume and spin, first in r²SCAN (500 eV) from distorted starts and from the neighbouring charges' structures, and then in HSE06 (450 eV) from the best of those, at Γ. Spin–orbit coupling and zero-point motion are left out. Charged cells have Kumagai and Oba's correction, and vertical levels that of Gake et al., both in our own code, with the film's dielectric constants from perturbation theory in r²SCAN, at Γ in one to three of its cells.", "known_error": "In our tests, mostly on vacancies, H and main-group guests in oxides and nitrides, a site's thermodynamic level in HSE06 moved by 0.05 eV in VASP at the same structures (root mean square), by 0.2 in a cell four times as large, and by 0.2 with 60% more starts, which moved a mean of six sites by 0.1. Most hardly moved, and a few by 1 eV or more. Those starts moved HSE06's vertical levels by 0.4 eV, and formation energies in both HSE06 and r²SCAN by 0.2, apart from two sites in Si₃N₄. Where we compared them, HSE06's gaps of such cells lay from about 1.5 eV under measured ones (SiO₂ and AlN) to about 1 over (Nb₂O₅), so whether a level near an edge is in a real film's gap isn't settled.", "check_against_measurements": "In HSE06, eleven vertical levels in amorphous oxides were 0.9 eV from measured absorption, photoemission and detrapping energies (root mean square), which misses our bar of 0.6, though an absorption also has the attraction that these leave out. The error in a change was 1.2 eV, against 2.1 for predicting none. HSE06's thermodynamic levels in two silicate glasses failed against redox potentials in melts: under 80% of pairs were in order, and changes were worse than predicting none. A melt compensates each charge and these cells don't, and the errors follow the defect's charge, by about 1 eV for each unit.", "definitions": "A level is the Fermi level at which two relaxed charges are equal in energy, whatever barrier lies between them. A vertical level keeps the atoms of its first charge, and has no attraction between electron and hole. Each method's edges are its own highest filled and lowest empty levels of the same cell with nothing added. They can be tail states, and they and the film's own traps can lie on the miscoordinated atoms that a fast quench leaves. U is the level at which a charge gains an electron less that at which it loses one. It is given only at sites where every carrier is on or beside the defect, and the spin on the La changes in both steps with no bond between anions made or broken, so its mean needn't be the difference of the mean levels. A carrier counts as spread if under about half of it lies in a sphere of 15 atoms' volume. So small a cell can't hold a shallow, hydrogen-like state. A state with no unpaired electron is spin-restricted. Each method has its own state of each charge, which is the lowest that it found, except that one with a spread carrier has to be 0.7 eV lower to count, and one with a carrier trapped elsewhere 0.5 eV. Charges that weren't tried can be lower, as the film itself can trap further carriers. A bond is any contact within 0.45 Å of the covalent radii's sum that no third atom bridges at over 80°. Formation energies have the Fermi level at the method's own valence edge, and exchange atoms with double hcp La and hcp Hf. They leave out what the glass itself gained, where undoing the defect shows a gain. If the La held all the change, its formal valence would be the charge plus 4. An atom's spin or share is that in its Voronoi cell.", "charges_tried": ["0", "−1"], "site": "6 of 6", "place_angstrom": [7.8, 1.91, 4.42], "bonds_of_the_Hf_that_was_there_in_r2scan": "O at 2.07, O at 2.11, O at 2.15, O at 2.15, O at 2.17, O at 2.25, O at 2.29 Å", "the_host_cells_atoms_by_number_of_bonds_in_r2scan": {"Hf": {"5": 1, "6": 12, "7": 19, "8": 4}, "O": {"2": 3, "3": 42, "4": 25, "5": 2}}, "structure_before_relaxing_made_from_the_r2scan_host": {"lattice_angstrom": [[11.318, 0.218, -0.187], [0.216, 10.967, -0.018], [-0.187, -0.018, 10.689]], "positions_angstrom": {"Hf1": [10.1, 7.27, 6.88], "Hf2": [10.08, 7.34, -0.16], "Hf3": [4.22, 4.71, 1.27], "Hf4": [3.18, 8.56, 7.41], "Hf5": [4.3, 5.72, 5.97], "Hf6": [0.74, 1.91, 9.26], "Hf7": [3.31, 7.65, 10.53], "Hf8": [9.92, 6.94, 3.65], "Hf9": [4.31, 1.42, 3.61], "Hf10": [8.03, 4.73, 6.18], "Hf11": [7.99, 10.23, 10.1], "Hf12": [1.18, 5.61, 9.34], "Hf13": [5.63, 3.45, 8.88], "Hf14": [8.94, 9.8, 5.06], "Hf15": [10.22, 3.78, 3.94], "Hf16": [-0.33, 9.79, 8.67], "Hf17": [8.78, 4.35, 9.51], "Hf18": [6.71, 10.39, 2.45], "Hf19": [6.57, 7.14, 8.35], "Hf20": [2.04, 3.28, 3.38], "Hf21": [1.45, 6.5, 2.17], "Hf22": [1.15, 5.49, 5.66], "Hf23": [7.9, 4.55, 2.11], "Hf24": [3.75, 8.6, 3.21], "Hf25": [6.62, 7.55, 4.53], "Hf26": [10.22, 2.08, 1.03], "Hf27": [1.9, 0.21, 1.03], "Hf28": [3.78, 1.9, 6.77], "Hf29": [4.54, -0.04, 9.56], "Hf30": [0.54, 1.5, 5.99], "Hf31": [6.94, 7.34, 1.05], "Hf32": [6.18, 10.42, 6.59], "Hf33": [1.08, 9.06, 5.13], "Hf34": [10.05, 9.96, 1.89], "Hf35": [8.76, 1.84, 7.6], "O36": [9.69, 5.17, 2.56], "O37": [3.11, 9.21, 5.15], "O38": [9.78, 5.43, 5.28], "O39": [1.72, 8.12, 3.36], "O40": [7.88, 0.41, 6.14], "O41": [3.01, 9.28, 1.21], "O42": [3.91, 9.16, 9.28], "O43": [-0.02, 0.03, 1.91], "O44": [1.46, 3.71, 9.03], "O45": [4.67, 6.93, 7.61], "O46": [5.22, 1.12, 5.49], "O47": [6.82, 5.11, 8.75], "O48": [8.09, 9.11, 1.48], "O49": [5.84, 8.35, 2.53], "O50": [0.67, 3.43, 5.29], "O51": [7.43, 2.56, 8.99], "O52": [6.85, 9.63, 4.55], "O53": [2.89, 4.73, 4.82], "O54": [10.83, 1.2, 7.48], "O55": [6.56, 8.44, 6.69], "O56": [8.64, 3.49, 0.59], "O57": [6.64, 10.46, 8.54], "O58": [4.18, 3.32, 2.84], "O59": [8.41, 6.46, 7.53], "O60": [6.31, 1.42, 3.07], "O61": [10.65, 7.96, 8.67], "O62": [4.65, 7.15, 4.48], "O63": [10.56, 7.67, 1.81], "O64": [8.84, 0.55, 0.82], "O65": [4.28, 10.51, 7.26], "O66": [7.81, 4.04, 4.18], "O67": [8.43, 6.07, 0.42], "O68": [6.09, 5.48, 1.71], "O69": [6.28, 10.68, 0.41], "O70": [13.85, 1.58, 2.38], "O71": [8.97, 2.56, 2.78], "O72": [8.68, 7.77, 5.19], "O73": [9.27, 3.87, 7.57], "O74": [4.69, 10.48, 3.01], "O75": [0.48, 5.53, 3.71], "O76": [0.31, 5.68, 7.47], "O77": [3.1, 5.57, 10.33], "O78": [8.67, 10.98, 3.39], "O79": [-0.68, 5.29, -0.74], "O80": [1.95, 1.55, 7.47], "O81": [4.43, 3.86, 7.11], "O82": [10.03, 2.55, 9.59], "O83": [2.17, 4.61, 1.87], "O84": [4.95, 3.51, 10.67], "O85": [4.87, 1.65, 8.45], "O86": [10.4, 9.15, 3.78], "O87": [9.76, 2.22, 5.3], "O88": [2.78, 1.97, 4.98], "O89": [3.51, 6.84, 1.9], "O90": [2.57, 6.8, 6.28], "O91": [0.65, 10.94, 4.84], "O92": [10.21, 9.42, -0.15], "O93": [1.0, 6.91, 0.3], "O94": [5.38, 7.29, 10.3], "O95": [8.98, 0.03, 8.69], "O96": [7.32, 2.83, 6.29], "O97": [11.37, 7.46, 5.24], "O98": [12.01, 2.19, 11.05], "O99": [2.2, 7.41, 8.86], "O100": [10.13, 9.39, 6.61], "O101": [0.15, 2.76, 2.81], "O102": [7.8, 8.15, 9.74], "O103": [3.03, 0.9, 10.38], "O104": [7.86, 6.76, 3.06], "O105": [1.33, 9.34, 7.2], "O106": [0.72, -0.22, 9.83], "O107": [6.39, 5.84, 5.77], "La108": [7.8, 1.91, 4.42]}}, "gap_in_hse06_ev": 5.61, "gap_in_r2scan_ev": 4.49, "levels": [{"charges": "0/−1", "above_valence_edge_in_hse06_ev": 1.24, "below_conduction_edge_in_hse06_ev": 4.37, "above_valence_edge_in_r2scan_ev": 0.62, "notes_on_hse06": ["Here a carrier lies mainly on the film's atoms beyond the defect's first neighbours at charge 0, in a trap that the film has anyway or that the defect made."]}], "states_in_hse06": [{"charge": "0", "unpaired_electrons": 1, "carriers": "some trapped elsewhere in the film", "lowest_of_the_charges_tried_at_fermi_levels": "below 1.24 eV", "formation_energy_in_r2scan_ev": 2.26, "bonds_of_the_added_La": "O at 2.30, O at 2.38, O at 2.38, O at 2.40, O at 2.45, O at 2.55, O at 2.60, O at 2.60 Å", "atoms_with_most_spin": [{"atom": "O98", "spin": 0.58, "from_the_added_atom_angstrom": 6.3, "bonds": "Hf at 2.08, Hf at 2.13, Hf at 2.36 Å"}, {"atom": "O82", "spin": 0.36, "from_the_added_atom_angstrom": 6.1, "bonds": "Hf at 2.14, Hf at 2.25, Hf at 2.30, Hf at 2.73 Å"}], "other_minima": [{"uncorrected_energy_over_this_in_hse06_ev": 0.36, "unpaired_electrons": 1}, {"uncorrected_energy_over_this_in_hse06_ev": 0.57, "unpaired_electrons": 1, "carriers": "on or beside the defect"}, {"uncorrected_energy_over_this_in_hse06_ev": 0.7, "unpaired_electrons": 1, "carriers": "on or beside the defect"}], "unpaired_electrons_tried_in_either_method": [1], "starts": {"HSE06": 4, "r²SCAN": 9}, "largest_force_ev_per_angstrom": 0.039, "relaxed_positions_of_atoms_that_moved_over_0.15_angstrom": {"Hf5": [4.36, 5.79, 6.1], "Hf6": [1.02, 1.84, 9.21], "Hf9": [4.12, 1.34, 3.47], "Hf13": [5.83, 3.33, 8.84], "Hf15": [10.15, 3.74, 4.07], "Hf18": [6.57, 10.34, 2.34], "Hf22": [1.19, 5.4, 5.79], "Hf23": [8.03, 4.67, 2.13], "Hf27": [1.81, 0.08, 0.98], "Hf28": [3.71, 2.44, 6.52], "Hf29": [4.44, 0.02, 9.39], "O36": [9.87, 5.22, 2.64], "O42": [3.74, 9.23, 9.35], "O46": [5.08, 1.3, 5.41], "O51": [7.63, 2.47, 9.08], "O53": [3.0, 4.34, 5.39], "O57": [6.58, 10.61, 8.53], "O60": [6.0, 1.31, 2.71], "O65": [4.3, 10.3, 7.28], "O66": [7.91, 4.29, 4.28], "O69": [6.15, 10.64, 0.31], "O70": [13.78, 1.65, 2.13], "O71": [8.91, 2.72, 2.75], "O74": [4.56, 10.37, 3.04], "O75": [0.86, 5.36, 3.77], "O78": [8.55, 10.85, 3.28], "O80": [2.07, 1.66, 7.35], "O81": [4.67, 4.11, 7.28], "O82": [10.28, 2.55, 9.74], "O85": [4.74, 1.71, 8.18], "O88": [2.59, 1.84, 4.83], "O96": [7.23, 3.0, 6.59], "O98": [11.92, 2.36, 11.03], "O101": [0.09, 2.67, 2.93], "O103": [2.81, 0.97, 10.17], "O107": [6.47, 5.98, 5.94], "La108": [7.39, 1.97, 4.42]}}, {"charge": "−1", "unpaired_electrons": 0, "lowest_of_the_charges_tried_at_fermi_levels": "above 1.24 eV", "formation_energy_in_r2scan_ev": 2.88, "correction_included_in_hse06_ev": 0.09, "bonds_of_the_added_La": "O at 2.31, O at 2.36, O at 2.38, O at 2.40, O at 2.45, O at 2.54, O at 2.55, O at 2.58 Å", "unpaired_electrons_tried_in_either_method": [0], "starts": {"HSE06": 1, "r²SCAN": 8}, "largest_force_ev_per_angstrom": 0.039, "relaxed_positions_of_atoms_that_moved_over_0.15_angstrom": {"Hf9": [4.22, 1.33, 3.53], "Hf13": [5.74, 3.42, 8.76], "O40": [7.87, 0.34, 6.28], "O60": [6.08, 1.3, 2.73], "O66": [7.92, 4.25, 4.25], "O78": [8.59, 10.83, 3.29], "O84": [4.93, 3.58, 10.51], "O87": [9.79, 2.31, 5.45], "O96": [7.21, 3.0, 6.59], "La108": [7.47, 1.93, 4.45]}}]}